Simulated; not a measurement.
{"formula": "Al2Te3", "space_group": "Cc", "property": "electric field gradients and quadrupole couplings", "method": {"name": "r²SCAN+rVV10", "program": "dft", "known_error": "In our tests on 74 crystals, 83 quadrupole couplings of various elements lay typically 10% from the measured ones, and within 25% four times in five, though small ones can be far off."}, "notes": ["The gradients are for atoms at rest. Vzz is the tensor's principal value of largest size. A coupling is the size of eQVzz/h, for the isotope's tabulated quadrupole moment Q (Stone, IAEA, INDC(NDS)-0833, 2021). A site's number counts its element's sites in the structure's order.", "Spin–orbit coupling is left out, which can move the gradients at and beside Te. In our tests it moved some heavy elements' by next to nothing, and Bi's in Bi₂Se₃ by over half.", "The remaining notes are on the crystal's structure and ground state.", "The gap in r²SCAN+rVV10 is typically 20 to 30% too narrow, by our tests.", "With spin–orbit coupling a gap in r²SCAN+rVV10 is usually too narrow, so it needn't be nearer the real one than the gap without."], "caution": "The crystal's structure or ground state is in some doubt; see the notes after the results.", "values": {"sites": {"Al1": {"Vzz_1e21_V_per_m2": -1.65, "asymmetry": 0.29, "Vzz_axis": "towards a neighbouring Te", "isotope": "27Al", "quadrupole_coupling_size_MHz": 5.84, "highest_NQR_line_MHz": 1.72}, "Al2": {"Vzz_1e21_V_per_m2": -1.59, "asymmetry": 0.36, "Vzz_axis": "towards a neighbouring Te", "isotope": "27Al", "quadrupole_coupling_size_MHz": 5.65, "highest_NQR_line_MHz": 1.65}, "Te1": {"Vzz_1e21_V_per_m2": -24.8, "asymmetry": 0.09}, "Te2": {"Vzz_1e21_V_per_m2": -37.7, "asymmetry": 0.5}, "Te3": {"Vzz_1e21_V_per_m2": -24.1, "asymmetry": 0.17}}}, "structure": {"cell": {"a": 12.688, "b": 7.289, "c": 8.001, "beta": 120.5}, "sites": [["Al", "4a", 0, 0.0657, 0], ["Al", "4a", 0.1607, 0.4051, 0.4919], ["Te", "4a", 0.0237, 0.4184, 0.1069], ["Te", "4a", 0.2095, 0.0847, 0.6382], ["Te", "4a", 0.3627, 0.3961, 0.1146]], "relaxed_in": "r²SCAN+rVV10", "starting_structure": "a calculated one from the Materials Project"}, "ground_state": {"method": "r²SCAN+rVV10", "program": "dft", "energy_above_hull_meV_per_atom": 5, "magnetic_order": "none"}, "notes_on_the_results": {"notes": ["By Löwdin's projections, Al1's p orbital along the axis of Vzz holds 0.64 electrons, and the two across it 0.59 each on average; Al2's p orbital along the axis of Vzz holds 0.63 electrons, and the two across it 0.60 each on average. These counts move charge from anions to cations, so they compare only between sites with like neighbours, and to about 0.03 electron. In our tests an imbalance of under 0.2 electron followed the gradient poorly.", "The remaining notes are on the crystal's structure and ground state.", "The crystal lies 5 meV per atom above another structure of this formula, one from the Materials Project in space group P2_1/c."]}, "run_times": {"this_property": ["r²SCAN+rVV10 single point with electric field gradients (10 atoms, 120 k-points): 12 s on 16 vCPUs (AMD EPYC).", "r²SCAN+rVV10 single point (10 atoms, 120 k-points): 15 s on 16 vCPUs (AMD EPYC).", "Together these used 7.2 vCPU-minutes."]}}